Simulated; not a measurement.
{"material": "PtSn on c-BN(110)", "family": "contacts to nitride semiconductors", "design": {"semiconductor": "c-BN", "face": "(110)", "contact": "PtSn"}, "name": "PtSn on c-BN(110)", "semiconductor": "c-BN", "semiconductor_face": "(110)", "contact": "PtSn", "contact_structure": "relaxed from COD 1539840", "contact_space_group": "P6_3/mmc", "spin": "none, so any magnetic order is left out", "terminating_element": null, "segregated_element": null, "method": "Periodic cells of alternating semiconductor and contact, each with two interfaces and its own orientation of the contact, which takes the strain. The learned potential PET-MAD chose each cell's endings and arrangement. Our DFT code then relaxed all but the semiconductor's middle in r²SCAN (PAW, 480 eV). A barrier joins r²SCAN's Fermi level to the bulk's HSE06 band edges through the electrostatic potential in that middle, with spin–orbit coupling in the valence edge. It and the interface energy are means of the cell's two interfaces. The interface energy is against the bulk semiconductor and the strained contact, whose strain energy is the learned potential's, at the chemical potentials given, which are in the middle of any range that is left free, and against the pure element for any added atoms. That with no reservoir has each cell at the potentials that favour it least, of those that the two crystals allow. A relaxation has settled once its forces are under 0.12 eV/Å and the next step promises under 0.03 eV, or once they are under 0.35 eV/Å and two steps have gained under 0.03 eV.", "check_against_measurements": {"summary": "This method failed its comparison with measurements on such contacts. Against published electron barriers of 13 contacts on GaN and AlN, it was 1.16 eV off (root mean square), though studies of n-type and p-type layers differ by more than that among themselves. Within one study, the difference between two contacts was 1.00 eV off, which is worse than the 0.42 eV of predicting none. AlGaN₂, BN, most compounds and interface energies are unchecked. That comparison came before the search was made to favour stoichiometric faces, and a rerun of most of its cases was still worse than predicting none. The calculated gaps of GaN and AlN are 3.15 and 5.61 eV, against a measured 3.43 (Liu et al., MRS Proceedings) and 6.02 (Physical Review B 82, 075208, 2010). So these values are this method's, and aren't known to be a real contact's.", "properties": {}}, "notes": ["with one cell, the barrier is that of the arrangement found, and another search could give a different one", "every interface is clean and at 0 K; the search lets the outer 3 to 4 Å of each crystal mix, which for a reactive metal can take up most or all of the contact, as that may be only 11 Å thick", "the search is short and can miss the lowest arrangement, and the barriers have no image lowering or band bending", "the k-mesh is shifted to leave out the zone's centre, so states at a band's very edge aren't sampled; a negative barrier means that the Fermi level lies in the band, and its size is rough", "VASP supplied the band edges' small steps from the k-mesh to the true extrema, and the spin–orbit shift", "in choosing the cells, any more or less N than a stoichiometric face has was priced at whichever end of the semiconductor's range of chemical potentials favours it least"], "electron_barrier_eV": 2.6, "hole_barrier_eV": 3.19, "hse06_band_gap_eV": 5.78, "interface_energy_J_per_m2": 3.79, "interface_energy_with_no_reservoir_J_per_m2": 3.89, "values_are": "means over the cells", "cells_without_a_result": 0, "barrier_standard_error_eV": 0.27, "barrier_standard_error_is": "from the 0.27 eV by which such a contact's cells usually scatter", "chemical_potentials_against_the_elements_eV": {"B": -1.32, "N": -1.32, "Pt": -0.67, "Sn": -0.67}, "cells": [{"contact_face": "(10-11)", "contact_strains_percent": [7.0, -4.4], "area_angstrom2": 55.4, "formula": "B96N96Pt19Sn20", "electron_barrier_eV": 2.6, "hole_barrier_eV": 3.19, "interface_energy_J_per_m2": 3.79, "k_mesh": [6, 2, 1], "largest_force_eV_per_angstrom": 0.196, "relaxation_settled": true, "thickest_mixed_layer_angstrom": 0.0, "contact_atoms": 39, "contact_atoms_over_3.6_angstrom_from_the_semiconductors": 27, "structure_from_the_learned_potential": {"lattice_angstrom": [[2.555, 3.613, 0.0], [-10.22, 7.227, 0.0], [-3.774, 2.65, 36.83]], "species": ["Pt", "Pt", "Pt", "Sn", "Sn", "Pt", "Sn", "Sn", "Pt", "B", "N", "N", "N", "N", "N", "N", "B", "B", "B", "B", "B", "B", "N", "B", "N", "N", "B", "N", "N", "B", "B", "N", "B", "N", "N", "N", "N", "N", "B", "B", "B", "N", "B", "B", "B", "B", "B", "N", "B", "N", "B", "B", "N", "N", "N", "B", "N", "B", "B", "B", "B", "N", "N", "N", "B", "N", "N", "B", "N", "N", "N", "N", "N", "N", "N", "B", "B", "B", "B", "B", "B", "N", "N", "N", "N", "N", "N", "B", "B", "B", "B", "B", "B", "N", "N", "N", "N", "N", "N", "B", "B", "B", "B", "B", "B", "N", "N", "N", "N", "N", "N", "B", "B", "B", "B", "B", "B", "N", "N", "N", "N", "N", "N", "B", "B", "B", "B", "B", "B", "N", "N", "N", "N", "N", "N", "B", "B", "B", "B", "B", "B", "N", "N", "B", "N", "N", "B", "B", "N", "B", "N", "B", "B", "N", "N", "N", "B", "N", "B", "B", "N", "B", "B", "B", "N", "B", "B", "B", "B", "B", "B", "N", "N", "N", "N", "N", "N", "B", "N", "B", "B", "B", "N", "N", "B", "N", "B", "N", "N", "B", "B", "B", "B", "B", "B", "N", "N", "N", "N", "N", "N", "Sn", "Sn", "Pt", "Sn", "Sn", "Pt", "Pt", "Pt", "Sn", "Sn", "Pt", "Pt", "Sn", "Sn", "Pt", "Pt", "Sn", "Sn", "Pt", "Pt", "Sn", "Sn", "Pt", "Pt", "Sn", "Sn", "Pt", "Pt", "Sn", "Sn"], "cartesian_positions_angstrom": [[-1.339, 2.893, -14.216], [-5.153, 8.19, -13.926], [-7.242, 9.508, -12.771], [0.421, 1.479, -12.763], [-3.147, 6.858, -12.699], [-3.195, 4.188, -12.693], [-7.158, 6.831, -12.506], [-0.49, 5.018, -12.6], [1.315, 3.861, -11.154], [-1.29, 1.836, -9.611], [-7.648, 6.247, -9.597], [-5.108, 6.238, -9.58], [-2.562, 6.246, -9.583], [-2.56, 2.651, -9.581], [0.046, 2.651, -9.571], [-7.664, 9.85, -9.554], [-1.272, 5.597, -9.359], [-3.827, 5.57, -9.359], [-6.373, 5.575, -9.346], [-6.364, 9.201, -9.356], [1.284, 1.948, -9.305], [-2.537, 3.579, -8.353], [-3.834, 8.088, -8.333], [-5.104, 3.592, -8.332], [-1.264, 4.472, -8.341], [-6.38, 8.098, -8.337], [-5.106, 7.203, -8.326], [-3.826, 4.471, -8.336], [-8.936, 8.078, -8.313], [0.015, 3.596, -8.311], [-7.652, 7.211, -8.32], [-1.268, 0.878, -8.308], [-0.011, -0.009, -8.281], [-2.546, 2.696, -7.03], [-2.556, 6.308, -7.029], [-5.106, 6.311, -7.023], [-7.654, 6.316, -7.027], [0.004, 2.697, -7.016], [-1.267, 5.412, -7.0], [-1.274, 1.797, -7.018], [-3.827, 5.402, -6.997], [-7.658, 9.919, -7.006], [-6.378, 5.413, -6.991], [-6.375, 9.031, -6.983], [1.276, 1.804, -6.969], [-2.549, 3.6, -5.754], [-5.103, 3.603, -5.744], [-6.381, 4.508, -5.752], [-5.101, 7.22, -5.738], [-1.277, 4.503, -5.751], [0.004, 3.613, -5.742], [-7.659, 7.226, -5.736], [-3.827, 4.5, -5.749], [-6.38, 8.122, -5.745], [-8.941, 8.12, -5.736], [-0.002, -0.001, -5.728], [-1.273, 0.9, -5.745], [-6.385, 5.416, -4.466], [-1.275, 5.416, -4.47], [-1.277, 1.807, -4.466], [-3.826, 5.412, -4.469], [-7.665, 6.318, -4.473], [-2.556, 2.708, -4.474], [-5.106, 6.314, -4.47], [-6.384, 9.029, -4.459], [-2.554, 6.318, -4.471], [0.005, 2.706, -4.472], [1.28, 1.803, -4.457], [-7.662, 9.93, -4.466], [-6.387, 8.13, -3.194], [-3.832, 4.517, -3.194], [-6.387, 4.517, -3.194], [-1.278, 4.517, -3.194], [-8.942, 8.13, -3.194], [-1.278, 0.903, -3.194], [-7.665, 7.227, -3.194], [-5.11, 3.613, -3.194], [-5.11, 7.227, -3.194], [-2.555, 3.613, -3.194], [-10.22, 7.227, -3.194], [0.0, 3.613, -3.194], [-7.665, 6.323, -1.916], [-2.555, 6.323, -1.916], [-5.11, 6.323, -1.916], [-2.555, 2.71, -1.916], [-7.665, 9.936, -1.916], [0.0, 2.71, -1.916], [-6.387, 9.033, -1.916], [-3.832, 5.42, -1.916], [-6.387, 5.42, -1.916], [-1.278, 5.42, -1.916], [1.278, 1.807, -1.916], [-1.278, 1.807, -1.916], [-6.387, 8.13, -0.639], [-3.832, 4.517, -0.639], [-6.387, 4.517, -0.639], [-1.278, 4.517, -0.639], [-8.942, 8.13, -0.639], [-1.278, 0.903, -0.639], [-7.665, 7.227, -0.639], [-5.11, 3.613, -0.639], [-5.11, 7.227, -0.639], [-2.555, 3.613, -0.639], [0.0, 0.0, -0.639], [0.0, 3.613, -0.639], [-7.665, 6.323, 0.639], [-2.555, 6.323, 0.639], [-5.11, 6.323, 0.639], [-2.555, 2.71, 0.639], [-7.665, 9.936, 0.639], [0.0, 2.71, 0.639], [-6.387, 9.033, 0.639], [-3.832, 5.42, 0.639], [-6.387, 5.42, 0.639], [-1.278, 5.42, 0.639], [-8.942, 9.033, 0.639], [-1.278, 1.807, 0.639], [-6.387, 8.13, 1.916], [-3.832, 4.517, 1.916], [-6.387, 4.517, 1.916], [-1.278, 4.517, 1.916], [-8.942, 8.13, 1.916], [-1.278, 0.903, 1.916], [-7.665, 7.227, 1.916], [-5.11, 3.613, 1.916], [-5.11, 7.227, 1.916], [-2.555, 3.613, 1.916], [-10.22, 7.227, 1.916], [0.0, 3.613, 1.916], [-7.665, 6.323, 3.194], [-2.555, 6.323, 3.194], [-5.11, 6.323, 3.194], [-2.555, 2.71, 3.194], [-7.665, 9.936, 3.194], [0.0, 2.71, 3.194], [-6.387, 9.033, 3.194], [-3.832, 5.42, 3.194], [-6.387, 5.42, 3.194], [-1.278, 5.42, 3.194], [1.278, 1.807, 3.194], [-1.278, 1.807, 3.194], [-1.278, 4.514, 4.469], [-1.279, 0.901, 4.473], [-5.107, 7.226, 4.465], [-6.388, 4.517, 4.471], [-8.941, 8.128, 4.472], [-0.001, 3.614, 4.462], [-5.11, 3.614, 4.463], [-3.833, 4.512, 4.468], [-2.555, 3.613, 4.465], [-6.389, 8.127, 4.476], [-7.664, 7.226, 4.461], [0.001, 0.003, 4.465], [-0.003, 2.699, 5.746], [-2.557, 6.317, 5.745], [-5.108, 6.317, 5.75], [-1.283, 1.802, 5.742], [-2.558, 2.703, 5.749], [1.274, 1.803, 5.737], [-6.387, 9.035, 5.738], [-7.664, 6.318, 5.744], [-1.281, 5.417, 5.735], [-6.384, 5.42, 5.735], [-3.83, 5.414, 5.736], [-7.671, 9.93, 5.75], [-0.009, 3.608, 6.985], [-5.101, 7.228, 6.992], [-7.667, 7.224, 6.986], [-0.014, -0.002, 6.987], [-2.56, 3.611, 6.996], [-5.106, 3.612, 6.992], [-1.281, 4.509, 7.017], [-6.389, 8.123, 7.02], [-6.382, 4.518, 7.016], [1.266, 4.505, 7.028], [-8.952, 8.119, 7.031], [-3.833, 4.516, 7.022], [1.269, 1.802, 8.317], [-7.67, 6.283, 8.328], [-1.278, 5.415, 8.319], [-1.286, 1.793, 8.324], [-6.391, 9.016, 8.32], [-2.556, 6.292, 8.325], [-5.115, 6.287, 8.329], [-6.386, 5.403, 8.324], [-0.008, 2.664, 8.334], [-3.83, 5.412, 8.325], [-2.553, 2.676, 8.34], [-7.669, 9.892, 8.334], [-0.013, 3.782, 9.332], [-7.656, 7.375, 9.346], [-5.103, 7.388, 9.351], [-0.017, 0.152, 9.348], [-2.557, 3.782, 9.368], [-5.103, 3.781, 9.358], [-1.277, 4.451, 9.562], [-3.828, 4.458, 9.569], [-3.833, 8.059, 9.569], [-6.389, 8.054, 9.584], [1.27, 4.427, 9.583], [-8.946, 8.041, 9.608], [-2.56, 6.363, 12.302], [-8.861, 8.142, 12.245], [-6.232, 8.943, 12.396], [0.043, 4.542, 12.571], [-6.299, 6.274, 12.63], [-2.435, 3.562, 12.529], [2.008, 3.175, 13.661], [-4.351, 4.938, 13.837], [-6.239, 8.994, 15.109], [-2.388, 3.571, 15.223], [0.274, 4.401, 15.384], [-6.144, 6.206, 15.405], [0.33, 1.65, 15.443], [-3.517, 7.061, 15.5], [-7.994, 7.532, 16.785], [-1.585, 5.713, 16.844], [0.338, 4.342, 18.16], [-6.094, 6.185, 18.184], [0.408, 1.582, 18.294], [-3.453, 7.027, 18.291], [-7.186, 9.667, 18.421], [-3.37, 4.261, 18.474], [-5.291, 8.325, 19.803], [-1.429, 2.878, 19.761], [0.446, 1.543, 21.154], [-3.314, 6.94, 21.052], [-7.163, 9.644, 21.236], [-3.257, 4.149, 21.262], [-7.12, 6.907, 21.426], [-0.598, 4.99, 21.378]]}, "structure_relaxed_in_r2scan": {"lattice_angstrom": [[2.555, 3.613, 0.0], [-10.22, 7.227, 0.0], [-3.636, 2.656, 36.851]], "species": ["Pt", "Pt", "Pt", "Sn", "Sn", "Pt", "Sn", "Sn", "Pt", "B", "N", "N", "N", "N", "N", "N", "B", "B", "B", "B", "B", "B", "N", "B", "N", "N", "B", "N", "N", "B", "B", "N", "B", "N", "N", "N", "N", "N", "B", "B", "B", "N", "B", "B", "B", "B", "B", "N", "B", "N", "B", "B", "N", "N", "N", "B", "N", "B", "B", "B", "B", "N", "N", "N", "B", "N", "N", "B", "N", "N", "N", "N", "N", "N", "N", "B", "B", "B", "B", "B", "B", "N", "N", "N", "N", "N", "N", "B", "B", "B", "B", "B", "B", "N", "N", "N", "N", "N", "N", "B", "B", "B", "B", "B", "B", "N", "N", "N", "N", "N", "N", "B", "B", "B", "B", "B", "B", "N", "N", "N", "N", "N", "N", "B", "B", "B", "B", "B", "B", "N", "N", "N", "N", "N", "N", "B", "B", "B", "B", "B", "B", "N", "N", "B", "N", "N", "B", "B", "N", "B", "N", "B", "B", "N", "N", "N", "B", "N", "B", "B", "N", "B", "B", "B", "N", "B", "B", "B", "B", "B", "B", "N", "N", "N", "N", "N", "N", "B", "N", "B", "B", "B", "N", "N", "B", "N", "B", "N", "N", "B", "B", "B", "B", "B", "B", "N", "N", "N", "N", "N", "N", "Sn", "Sn", "Pt", "Sn", "Sn", "Pt", "Pt", "Pt", "Sn", "Sn", "Pt", "Pt", "Sn", "Sn", "Pt", "Pt", "Sn", "Sn", "Pt", "Pt", "Sn", "Sn", "Pt", "Pt", "Sn", "Sn", "Pt", "Pt", "Sn", "Sn"], "cartesian_positions_angstrom": [[-1.32, 2.956, -14.34], [-5.159, 8.212, -14.02], [-7.239, 9.549, -12.846], [0.406, 1.54, -12.8], [-3.141, 6.933, -12.802], [-3.198, 4.264, -12.842], [-7.166, 6.861, -12.66], [-0.48, 5.081, -12.769], [1.258, 3.909, -11.237], [-1.3, 1.842, -9.655], [-7.668, 6.266, -9.579], [-5.121, 6.266, -9.573], [-2.573, 6.272, -9.566], [-2.575, 2.676, -9.59], [0.039, 2.675, -9.589], [-7.668, 9.882, -9.542], [-1.277, 5.618, -9.373], [-3.838, 5.592, -9.365], [-6.386, 5.596, -9.351], [-6.385, 9.216, -9.355], [1.274, 1.974, -9.329], [-2.548, 3.604, -8.381], [-3.84, 8.111, -8.326], [-5.11, 3.619, -8.352], [-1.277, 4.498, -8.345], [-6.394, 8.116, -8.327], [-5.115, 7.232, -8.35], [-3.836, 4.499, -8.331], [-8.946, 8.109, -8.314], [0.007, 3.625, -8.348], [-7.669, 7.236, -8.341], [-1.274, 0.898, -8.309], [-0.021, 0.024, -8.309], [-2.554, 2.715, -7.028], [-2.558, 6.327, -7.022], [-5.114, 6.332, -7.019], [-7.665, 6.331, -7.018], [-0.002, 2.716, -7.024], [-1.272, 5.427, -7.024], [-1.282, 1.81, -7.042], [-3.833, 5.424, -7.016], [-7.669, 9.939, -7.008], [-6.386, 5.429, -7.007], [-6.39, 9.049, -7.0], [1.266, 1.823, -6.994], [-2.553, 3.611, -5.76], [-5.106, 3.613, -5.753], [-6.387, 4.521, -5.75], [-5.108, 7.229, -5.746], [-1.278, 4.519, -5.755], [-0.003, 3.615, -5.752], [-7.669, 7.232, -5.742], [-3.832, 4.52, -5.75], [-6.388, 8.132, -5.749], [-8.947, 8.133, -5.743], [-0.01, 0.006, -5.74], [-1.281, 0.905, -5.748], [-6.387, 5.421, -4.467], [-1.275, 5.42, -4.473], [-1.281, 1.806, -4.473], [-3.828, 5.421, -4.469], [-7.667, 6.324, -4.469], [-2.555, 2.713, -4.473], [-5.11, 6.324, -4.47], [-6.39, 9.035, -4.466], [-2.553, 6.326, -4.472], [-0.003, 2.71, -4.469], [1.273, 1.811, -4.464], [-7.666, 9.938, -4.467], [-6.387, 8.13, -3.194], [-3.832, 4.517, -3.194], [-6.387, 4.517, -3.194], [-1.278, 4.517, -3.194], [-8.942, 8.13, -3.194], [-1.278, 0.903, -3.194], [-7.665, 7.227, -3.194], [-5.11, 3.613, -3.194], [-5.11, 7.227, -3.194], [-2.555, 3.613, -3.194], [-10.22, 7.227, -3.194], [0.0, 3.613, -3.194], [-7.665, 6.323, -1.916], [-2.555, 6.323, -1.916], [-5.11, 6.323, -1.916], [-2.555, 2.71, -1.916], [-7.665, 9.936, -1.916], [0.0, 2.71, -1.916], [-6.387, 9.033, -1.916], [-3.832, 5.42, -1.916], [-6.387, 5.42, -1.916], [-1.278, 5.42, -1.916], [1.278, 1.807, -1.916], [-1.278, 1.807, -1.916], [-6.387, 8.13, -0.639], [-3.832, 4.517, -0.639], [-6.387, 4.517, -0.639], [-1.278, 4.517, -0.639], [-8.942, 8.13, -0.639], [-1.278, 0.903, -0.639], [-7.665, 7.227, -0.639], [-5.11, 3.613, -0.639], [-5.11, 7.227, -0.639], [-2.555, 3.613, -0.639], [0.0, 0.0, -0.639], [0.0, 3.613, -0.639], [-7.665, 6.323, 0.639], [-2.555, 6.323, 0.639], [-5.11, 6.323, 0.639], [-2.555, 2.71, 0.639], [-7.665, 9.936, 0.639], [0.0, 2.71, 0.639], [-6.387, 9.033, 0.639], [-3.832, 5.42, 0.639], [-6.387, 5.42, 0.639], [-1.278, 5.42, 0.639], [-8.942, 9.033, 0.639], [-1.278, 1.807, 0.639], [-6.387, 8.13, 1.916], [-3.832, 4.517, 1.916], [-6.387, 4.517, 1.916], [-1.278, 4.517, 1.916], [-8.942, 8.13, 1.916], [-1.278, 0.903, 1.916], [-7.665, 7.227, 1.916], [-5.11, 3.613, 1.916], [-5.11, 7.227, 1.916], [-2.555, 3.613, 1.916], [-10.22, 7.227, 1.916], [0.0, 3.613, 1.916], [-7.665, 6.323, 3.194], [-2.555, 6.323, 3.194], [-5.11, 6.323, 3.194], [-2.555, 2.71, 3.194], [-7.665, 9.936, 3.194], [0.0, 2.71, 3.194], [-6.387, 9.033, 3.194], [-3.832, 5.42, 3.194], [-6.387, 5.42, 3.194], [-1.278, 5.42, 3.194], [1.278, 1.807, 3.194], [-1.278, 1.807, 3.194], [-1.275, 4.519, 4.468], [-1.278, 0.903, 4.468], [-5.106, 7.224, 4.472], [-6.387, 4.517, 4.47], [-8.945, 8.127, 4.468], [-0.002, 3.614, 4.468], [-5.107, 3.613, 4.475], [-3.831, 4.519, 4.47], [-2.555, 3.617, 4.469], [-6.388, 8.128, 4.468], [-7.665, 7.223, 4.469], [-0.003, -0.003, 4.469], [-0.002, 2.704, 5.747], [-2.55, 6.323, 5.754], [-5.107, 6.32, 5.75], [-1.283, 1.804, 5.749], [-2.553, 2.711, 5.747], [1.272, 1.8, 5.746], [-6.387, 9.026, 5.747], [-7.667, 6.316, 5.745], [-1.278, 5.42, 5.753], [-6.381, 5.412, 5.755], [-3.826, 5.416, 5.76], [-7.67, 9.929, 5.748], [-0.006, 3.623, 6.999], [-5.101, 7.228, 7.015], [-7.663, 7.228, 6.999], [-0.005, 0.006, 6.996], [-2.557, 3.624, 7.015], [-5.104, 3.613, 7.048], [-1.275, 4.517, 7.019], [-6.389, 8.13, 7.019], [-6.385, 4.518, 7.026], [1.276, 4.515, 7.024], [-8.946, 8.129, 7.027], [-3.829, 4.518, 7.026], [1.273, 1.816, 8.336], [-7.669, 6.31, 8.317], [-1.284, 5.446, 8.349], [-1.286, 1.82, 8.347], [-6.388, 9.04, 8.333], [-2.552, 6.316, 8.346], [-5.109, 6.314, 8.336], [-6.377, 5.419, 8.359], [-0.002, 2.683, 8.328], [-3.821, 5.429, 8.368], [-2.551, 2.697, 8.336], [-7.668, 9.915, 8.319], [-0.007, 3.789, 9.344], [-7.659, 7.394, 9.344], [-5.099, 7.424, 9.364], [-0.012, 0.164, 9.347], [-2.557, 3.806, 9.381], [-5.104, 3.723, 9.564], [-1.262, 4.466, 9.548], [-3.815, 4.484, 9.566], [-3.846, 8.105, 9.57], [-6.401, 8.086, 9.562], [1.278, 4.443, 9.567], [-8.948, 8.06, 9.586], [-2.422, 6.389, 11.963], [-8.753, 8.181, 12.366], [-6.089, 8.969, 12.423], [0.224, 4.543, 12.582], [-6.126, 6.266, 12.545], [-2.232, 3.546, 12.462], [2.187, 3.165, 13.731], [-4.163, 4.963, 13.666], [-6.039, 8.972, 15.124], [-2.277, 3.592, 15.149], [0.402, 4.413, 15.34], [-5.96, 6.201, 15.331], [0.436, 1.681, 15.462], [-3.313, 7.057, 15.291], [-7.833, 7.535, 16.723], [-1.463, 5.72, 16.77], [0.457, 4.37, 18.121], [-5.93, 6.18, 18.109], [0.553, 1.598, 18.235], [-3.301, 7.042, 18.2], [-7.047, 9.683, 18.353], [-3.22, 4.264, 18.411], [-5.154, 8.334, 19.72], [-1.283, 2.882, 19.724], [0.602, 1.549, 21.092], [-3.142, 6.948, 20.952], [-7.009, 9.647, 21.194], [-3.126, 4.144, 21.215], [-6.976, 6.912, 21.312], [-0.476, 5.006, 21.329]]}}], "notes_on_the_results": {"notes": ["the search could add or remove atoms at the chemical potentials given, as if from a reservoir, and the interface energy includes what that gained; had the two crystals been their only source, with pure elements left over, the same cells would give 3.89 J/m², or less if those elements reacted in turn"]}, "run_times": ["structure search with the learned potential PET-MAD (231 atoms): 1,022 s on 16 vCPUs (AMD EPYC).", "r²SCAN relaxation in our DFT code (231 atoms): 1,457 s on 16 vCPUs (Intel Xeon).", "r²SCAN single point in our DFT code (231 atoms): 1,066 s on 16 vCPUs (Intel Xeon)."]}